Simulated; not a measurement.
{"formula": "CuGaCrO4", "space_group": "P4_122", "property": "band gap", "method": {"name": "HSE06, without phonons or spin–orbit coupling", "program": "dft", "known_error": "In our tests on 44 magnetic insulators of 3d metals, HSE06 missed the measured gap, mostly an edge of absorption, by 0.7 eV on average, and was usually too wide."}, "notes": ["HSE06's band edges were sought on its k-mesh, at points where the ground state's bands lie at or near their edges, and where its own levels pointed to a narrower gap. So a place that symmetry doesn't fix is usually taken from those bands, and is only rough.", "HSE06 can hold up moments and open a false gap in a compound that is really a metal, as many with one d electron or a mixed valence are.", "Coordinates of k are in the reciprocal axes of the conventional cell.", "The remaining notes are on the crystal's structure and ground state.", "r²SCAN binds monovalent Cu in oxides too weakly against divalent Cu and the metal, by about 0.1 eV for each Cu atom in our test against measurement. So it makes Cu₂O unstable against CuO and Cu, though the real one is stable.", "r²SCAN+U can choose the wrong magnetic order, or give one to a crystal that really has none."], "values": {"band_gap_eV": 2.36, "gap_type": "direct", "valence_top_at": "near k = (0, 0, 0.08)", "conduction_bottom_at": "near k = (0, 0, 0.08)", "least_direct_gap_eV": 2.36, "sizes_of_the_largest_moments_within_atomic_spheres_μB": {"Cr": 2.45, "Cu": 0.76}}, "structure": {"cell": {"a": 6.039, "c": 7.821}, "sites": [["Cu", "4c", 0.2522, 0.2522, 0.375], ["Ga", "4a", 0, 0.2491, 0], ["Cr", "4b", 0.5, 0.2509, 0], ["O", "8d", 0.0349, 0.2508, 0.7491], ["O", "8d", 0.2513, 0.4655, 0.0014]], "relaxed_in": "r²SCAN+U (U = 1 eV on Cr)", "starting_structure": "a calculated one from the Open Quantum Materials Database"}, "ground_state": {"method": "r²SCAN+U", "program": "dft", "energy_above_hull_meV_per_atom": 44, "band_gap_eV": 0.4, "magnetic_order": "ferrimagnetic"}, "notes_on_the_results": {"notes": ["Both edges belong to the majority spin."]}, "run_times": {"this_property": ["HSE06 single point with band energies (28 atoms, 32 k-points, bands at 4 k-points, spin-polarised): 80 s on 16 vCPUs (AMD EPYC)."]}}